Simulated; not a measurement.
{"film": "amorphous In–Ga–Zn oxide (In:Ga:Zn = 3:2:1)", "defect": "one H in an oxygen vacancy", "method": "Plane-wave PAW DFT in VASP 6.6.1, with the potentials In_d, Ga_d_GW, Zn, O and H, at 450 eV, in a periodic amorphous cell of about 72 metal atoms, made self-consistent at the one k-point (¼, ¼, ¼). Each run begins with a rough one in PBEsol, which in a charged cell gives a BRMIX warning, as it starts from neutral atoms. Every run is a single point at a structure that r²SCAN relaxed in our DFT code, in a cell that a learned potential had quenched. A defect's structure is a minimum from a search about one site. It needn't be the lowest there, nor its charge the stable one. The cell has one defect for about 100 O, and a uniform background cancels any charge. Its O are matched to the perfect film's by the least movement, which also names any vacant site, and a distance from the defect is from the nearest of that site and its H. r²SCAN and LAK are meta-GGAs, and HSE06 is a screened hybrid. A hyperfine coupling, as ESR or ENDOR sees it, is between the cell's one unpaired electron and a nucleus, with the atoms at rest, scalar relativity and no spin–orbit coupling. It has an isotropic (Fermi contact) part and a dipolar one, and its principal values include both. The core's polarisation is included for O, and left out for the metals. The nuclear g-factors are 5.586 for ¹H, −0.758 for ¹⁷O, 1.231 for ¹¹⁵In, 1.344 for ⁶⁹Ga and 0.350 for ⁶⁷Zn, from PySCF's table. An atom's spin is that within its own sphere, so the atoms' spins add up to less than one, and H's small sphere holds only about 37% of a neutral H atom's. The spread is the share of the atoms over which the spin lies, by the participation ratio of their spins' sizes. The pattern's standard deviation is that in field of all the ESR lines together, resolved splittings included, from the couplings of all the cell's In, Ga and H, taken as those isotopes, over all directions, at a g of 2 and in a much greater field. It isn't one line's width, and where one nucleus gives most of it, ESR may see separate lines. In, Ga and Zn count as bonded to O within 2.65, 2.35 and 2.5 Å, and to H within 2.45, 2.2 and 2.25, and H to O within 1.3.", "film's_making": "The film is modelled by 8 cubic, periodic and stoichiometric cells of 174 atoms, with no surface and no hydrogen of their own. A learned potential cooled each from a melt, at 10 K/ps from 1,900 to 700 K, at no pressure. r²SCAN relaxed the cells to zero pressure, though a cube keeps a shear stress of about 1 GPa, and aged them: it put a vacancy (neutral, and +2) or a proton at each O, or a hydride beside each metal atom, relaxed, undid that and relaxed again, and kept any form that was over 0.04 eV lower with no O–O or metal–metal bond. A wider search can still find lower ones. A sputtered or ALD film isn't made so, and its structure may differ.", "known_errors": "Such a form is almost never the stable one, and many sites have none. Of about 2,100, 99% lay over the mean of the two neighbouring charges in HSE06, and a neutral H atom by 1.7 to 3.2 eV. In eight small radicals in r²SCAN, each element's largest principal values were on average within 3% of those of PySCF with all electrons. In another, whose spin lies in a p orbital of O, r²SCAN's isotropic part there was 50% too large, and HSE06's 4%. At a Zn with spin in its d shell, the core's term that is left out can exceed the isotropic coupling. In six defects' cells in r²SCAN, four k-points moved the largest isotropic coupling by at most 3%, though in three the gap closed, so a larger cell, which wasn't tried, might not hold the electron so. LAK's and HSE06's values are at r²SCAN's structure, and would differ at their own. No second code has repeated a film.", "lab_check": "Against the largest principal values at ten nuclei, of interstitial Zn in ZnSe, H in CaF₂, muonium in MgO and the radicals ZnH, GaO and InO, HSE06's median miss was 5%, with eight within 30%, which passes our bars of 15% and three quarters. r²SCAN's was 5%, and LAK's 6%. But the only Ga and In among them, in GaO and InO, were 46 and 68% too small in HSE06, 30 and 44% in r²SCAN, and 10 and 12% in LAK. We found no measured coupling of a vacancy, or in a film.", "series": "Hyperfine couplings: single H atoms in oxygen vacancies in amorphous In–Ga–Zn oxide (In:Ga:Zn = 3:2:1)", "cell": {"name": "cell 3, site 129", "atoms_with_no_defect": "In36 Ga24 Zn12 O102", "side_Å": 12.99, "film's_density_g/cm³": 6.15}, "charge": "0", "hydrogen_is": "H on metal", "metals_about_the_vacant_site_in_the_perfect_film": "InGaZn2", "atoms_within_4_Å_of_the_defect_or_described_below,_by_their_numbers_in_this_cell,_xyz_in_Å": "the vacant site: 1.15 0.32 -0.58; H 173: 0.00 0.00 0.00; Ga 47: -0.14 -0.81 1.42; Zn 60: -1.20 0.40 -1.10; Zn 68: 1.81 1.17 -2.10; Ga 56: 2.54 -0.94 -0.88; O 128: 2.18 2.44 -0.65; O 90: 1.52 -1.85 0.38; In 12: 2.11 1.54 1.27; O 152: -0.02 0.50 -2.70; O 91: -1.24 2.23 -0.45; O 110: -1.50 0.18 2.19; O 101: 1.37 -0.11 2.32; O 166: 3.70 -0.04 0.48; O 109: -1.14 -2.46 1.25; O 125: -2.74 -0.68 -0.97; Zn 70: -1.65 2.02 1.57; O 117: 0.42 2.73 1.72; In 20: 0.41 3.75 -0.16; Zn 61: -2.87 -2.16 0.21; O 130: 1.42 -2.04 -3.32; O 165: 3.75 -1.92 -1.82; In 6: 0.53 -3.70 0.55; O 98: 2.14 2.00 -3.82; In 34: 3.04 -1.40 2.23; O 106: 4.60 1.46 -1.91; In 2: 4.03 -3.71 -0.67", "electrons": "one more than O²⁻, OH⁻, H⁻ and H₂ need", "spin's_spread": {"r²SCAN": 0.038, "LAK": 0.038, "HSE06": 0.034}, "atom_with_the_most_spin_in_its_sphere": {"r²SCAN": "Ga 56", "LAK": "Ga 56", "HSE06": "Ga 56"}, "nuclei,_which_are_any_H_and_the_atoms_with_the_most_spin_or_contact_density": [{"nucleus": "¹H of atom 173", "neighbours_(and_how_many_O_each_metal_has)": "Ga at 1.64 Å (4 O), Zn at 1.68 Å (3 O); nearest O at 2.43 and 2.59 Å", "spin_in_s,_p_and_d": {"r²SCAN": "0.004 0.000 0.000", "LAK": "0.004 0.000 0.000", "HSE06": "0.004 0.000 0.000"}, "isotropic_coupling_MHz": {"r²SCAN": 17.9, "LAK": 15.8, "HSE06": 15.1}, "principal_values_MHz": {"r²SCAN": [14.6, 15.7, 23.3], "LAK": [12.4, 13.6, 21.4], "HSE06": [11.5, 12.6, 21.1]}}, {"nucleus": "⁶⁹Ga of atom 56", "neighbours": "O at 1.82, 1.86 and 2.00 Å; nearest metal Zn at 2.55 Å", "from_the_defect_Å": 1.9, "in_the_perfect_film": "O at 1.81, 1.83, 1.87 and 1.99 Å; nearest metal In at 3.04 Å", "moved_from_there_Å": 0.47, "spin_in_s,_p_and_d": {"r²SCAN": "0.097 0.119 0.009", "LAK": "0.102 0.122 0.008", "HSE06": "0.104 0.126 0.011"}, "isotropic_coupling_MHz": {"r²SCAN": 1847, "LAK": 1956, "HSE06": 1954}, "principal_values_MHz": {"r²SCAN": [1768, 1772, 2001], "LAK": [1871, 1875, 2122], "HSE06": [1870, 1874, 2117]}}, {"nucleus": "⁶⁷Zn of atom 68", "neighbours": "O at 1.94, 1.96 and 2.04 Å; nearest metal Ga at 2.55 Å", "from_the_defect_Å": 1.87, "in_the_perfect_film": "O at 1.89, 1.94, 2.03 and 2.21 Å; nearest metal In at 2.97 Å", "moved_from_there_Å": 0.38, "spin_in_s,_p_and_d": {"r²SCAN": "0.042 0.055 0.025", "LAK": "0.043 0.057 0.022", "HSE06": "0.046 0.057 0.022"}, "isotropic_coupling_MHz": {"r²SCAN": 185, "LAK": 181, "HSE06": 195}, "principal_values_MHz": {"r²SCAN": [170, 177, 209], "LAK": [165, 172, 206], "HSE06": [180, 186, 220]}}, {"nucleus": "¹⁷O of atom 165", "neighbours_(and_how_many_O_each_metal_has)": "Ga at 1.82 Å (3 O), In at 2.15 Å (5 O), In at 2.20 Å (6 O)", "from_the_defect_Å": 3.65, "in_the_perfect_film": "Ga at 1.81 Å (4 O), In at 2.13 Å (5 O), In at 2.22 Å (6 O)", "moved_from_there_Å": 0.38, "spin_in_s,_p_and_d": {"r²SCAN": "0.003 0.062 0.000", "LAK": "0.003 0.064 0.000", "HSE06": "0.003 0.061 0.000"}, "isotropic_coupling_MHz": {"r²SCAN": -27.2, "LAK": -30.0, "HSE06": -26.0}, "principal_values_MHz": {"r²SCAN": [-14.5, -14.5, -52.5], "LAK": [-17.7, -17.9, -54.5], "HSE06": [-13.5, -13.8, -50.8]}}, {"nucleus": "¹⁷O of atom 128", "neighbours_(and_how_many_O_each_metal_has)": "Zn at 1.96 Å (3 O), In at 2.12 Å (5 O), In at 2.25 Å (5 O), In at 2.26 Å (6 O)", "from_the_defect_Å": 2.36, "in_the_perfect_film": "Zn at 2.03 Å (4 O), In at 2.13 Å (5 O), In at 2.16 Å (6 O), In at 2.21 Å (6 O)", "moved_from_there_Å": 0.33, "spin_in_s,_p_and_d": {"r²SCAN": "0.004 0.053 0.000", "LAK": "0.004 0.053 0.000", "HSE06": "0.004 0.050 0.000"}, "isotropic_coupling_MHz": {"r²SCAN": -33.4, "LAK": -35.0, "HSE06": -32.3}, "principal_values_MHz": {"r²SCAN": [-22.9, -23.1, -54.1], "LAK": [-25.1, -25.4, -54.4], "HSE06": [-22.2, -22.3, -52.4]}}, {"nucleus": "¹¹⁵In of atom 6", "neighbours": "O at 2.05, 2.10, 2.12, 2.14 and 2.19 Å; nearest metal Ga at 3.09 Å", "from_the_defect_Å": 3.77, "in_the_perfect_film": "O at 2.06, 2.07, 2.13, 2.14 and 2.17 Å; nearest metal Ga at 3.11 Å", "moved_from_there_Å": 0.2, "spin_in_s,_p_and_d": {"r²SCAN": "0.001 0.001 0.001", "LAK": "0.001 0.001 0.001", "HSE06": "0.001 0.001 0.001"}, "isotropic_coupling_MHz": {"r²SCAN": 36.6, "LAK": 29.1, "HSE06": 31.0}, "principal_values_MHz": {"r²SCAN": [34.6, 34.7, 40.6], "LAK": [27.0, 27.1, 33.2], "HSE06": [29.0, 29.1, 35.1]}}, {"nucleus": "¹¹⁵In of atom 2", "neighbours": "O at 2.08, 2.10, 2.15, 2.15 and 2.18 Å; nearest metal Ga at 3.05 Å", "from_the_defect_Å": 4.96, "in_the_perfect_film": "O at 2.08, 2.11, 2.13, 2.16 and 2.18 Å; nearest metal Ga at 3.08 Å", "moved_from_there_Å": 0.08, "spin_in_s,_p_and_d": {"r²SCAN": "0.001 0.001 0.001", "LAK": "0.001 0.001 0.001", "HSE06": "0.001 0.001 0.001"}, "isotropic_coupling_MHz": {"r²SCAN": 26.6, "LAK": 23.5, "HSE06": 21.1}, "principal_values_MHz": {"r²SCAN": [24.6, 25.3, 29.9], "LAK": [21.5, 22.0, 27.1], "HSE06": [19.3, 19.8, 24.3]}}], "ESR_pattern's_standard_deviation_mT": {"whole": {"r²SCAN": 74.2, "LAK": 78.4, "HSE06": 78.4}, "without_the_nucleus_that_adds_most": {"r²SCAN": 6.5, "LAK": 5.5, "HSE06": 5.2}}, "run_times": ["r²SCAN single point with spin, and hyperfine couplings, in VASP (174 atoms): 1,344 s on 16 vCPUs (Intel Xeon).", "LAK single point with spin, and hyperfine couplings, in VASP (174 atoms): 2,284 s on 16 vCPUs (AMD EPYC).", "HSE06 single point with spin, and hyperfine couplings, in VASP (174 atoms): 4,643 s on 32 vCPUs (Intel Xeon)."]}